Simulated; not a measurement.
{"formula": "LaAsO4", "space_group": "P2_1/c", "property": "infrared spectrum", "method": {"name": "r²SCAN, from the harmonic vibrations at Γ and the Born charges", "program": "dft", "known_error": "In our tests of r²SCAN on 200 measured infrared and Raman lines of 41 crystals, half of the frequencies were within 1.6% and nine in ten within 7%, soft ones worst, but no intensity was compared with a measurement."}, "notes": ["By symmetry, the optical modes are 18Ag + 18Bg, seen in Raman spectra alone; and 17Au + 16Bu, seen in infrared spectra alone.", "Only a few kinds of bond are examined in naming a mode's motion, so it may also stretch others.", "The lines are at their harmonic, transverse frequencies. Stability away from Γ wasn't calculated. Intensities are areas, averaged over directions and for a mole of the formula as it's written. A relative one has the largest as 100, and is null where symmetry forbids the line. Brackets give the direction of the field that is absorbed. Only the main shares of the kinetic energy are given.", "The remaining notes are on the crystal's structure and ground state.", "The gap in r²SCAN is typically 20 to 30% too narrow, by our tests."], "caution": "Some of these results are doubtful; see the notes after them.", "values": {"infrared_active_lines": 33, "strongest_line_cm-1": 773, "its_intensity_km_per_mol": 675, "total_intensity_km_per_mol": 3994, "highest_polar_longitudinal_frequency_cm-1": 911, "lines": [{"frequency_cm-1": 73, "symmetry": "Bg", "relative_intensity": null, "raman_active": true, "kinetic_energy": "La 62%, O 30%"}, {"frequency_cm-1": 79, "symmetry": "Ag", "relative_intensity": null, "raman_active": true, "kinetic_energy": "La 74%"}, {"frequency_cm-1": 81, "symmetry": "Au (∥ b)", "relative_intensity": 0, "raman_active": false, "kinetic_energy": "La 75%"}, {"frequency_cm-1": 91, "symmetry": "Ag", "relative_intensity": null, "raman_active": true, "kinetic_energy": "La 59%, As 25%, O 16%"}, {"frequency_cm-1": 91, "symmetry": "Bu (⊥ b)", "relative_intensity": 5, "raman_active": false, "kinetic_energy": "La 55%, O 23%, As 22%"}, {"frequency_cm-1": 102, "symmetry": "Bg", "relative_intensity": null, "raman_active": true, "kinetic_energy": "O 49%, La 28%, As 23%"}, {"frequency_cm-1": 109, "symmetry": "Au (∥ b)", "relative_intensity": 2, "raman_active": false, "kinetic_energy": "La 81%"}, {"frequency_cm-1": 114, "symmetry": "Ag", "relative_intensity": null, "raman_active": true, "kinetic_energy": "La 80%"}, {"frequency_cm-1": 120, "symmetry": "Bg", "relative_intensity": null, "raman_active": true, "kinetic_energy": "La 64%, As 26%"}, {"frequency_cm-1": 127, "symmetry": "Bg", "relative_intensity": null, "raman_active": true, "kinetic_energy": "La 60%, O 28%"}, {"frequency_cm-1": 128, "symmetry": "Au (∥ b)", "relative_intensity": 2, "raman_active": false, "kinetic_energy": "O 58%, As 33%", "motion": "shifts AsO₄ groups"}, {"frequency_cm-1": 132, "symmetry": "Bu (⊥ b)", "relative_intensity": 17, "raman_active": false, "kinetic_energy": "O 63%, La 25%"}, {"frequency_cm-1": 132, "symmetry": "Ag", "relative_intensity": null, "raman_active": true, "kinetic_energy": "O 54%, As 34%", "motion": "shifts AsO₄ groups"}, {"frequency_cm-1": 149, "symmetry": "Ag", "relative_intensity": null, "raman_active": true, "kinetic_energy": "O 42%, La 36%, As 23%"}, {"frequency_cm-1": 150, "symmetry": "Ag", "relative_intensity": null, "raman_active": true, "kinetic_energy": "O 50%, As 33%, La 17%", "motion": "shifts AsO₄ groups"}, {"frequency_cm-1": 151, "symmetry": "Bu (⊥ b)", "relative_intensity": 13, "raman_active": false, "kinetic_energy": "O 63%, As 20%, La 17%"}, {"frequency_cm-1": 151, "symmetry": "Bg", "relative_intensity": null, "raman_active": true, "kinetic_energy": "O 87%", "motion": "turns AsO₄ groups"}, {"frequency_cm-1": 155, "symmetry": "Au (∥ b)", "relative_intensity": 6, "raman_active": false, "kinetic_energy": "O 52%, As 28%, La 20%", "motion": "shifts AsO₄ groups"}, {"frequency_cm-1": 167, "symmetry": "Bu (⊥ b)", "relative_intensity": 16, "raman_active": false, "kinetic_energy": "As 40%, O 30%, La 30%", "motion": "shifts AsO₄ groups"}, {"frequency_cm-1": 175, "symmetry": "Bg", "relative_intensity": null, "raman_active": true, "kinetic_energy": "As 40%, O 38%, La 22%", "motion": "shifts AsO₄ groups"}, {"frequency_cm-1": 175, "symmetry": "Au (∥ b)", "relative_intensity": 30, "raman_active": false, "kinetic_energy": "La 39%, O 35%, As 27%"}, {"frequency_cm-1": 178, "symmetry": "Bu (⊥ b)", "relative_intensity": 34, "raman_active": false, "kinetic_energy": "La 55%, O 36%"}, {"frequency_cm-1": 183, "symmetry": "Ag", "relative_intensity": null, "raman_active": true, "kinetic_energy": "O 63%, As 28%"}, {"frequency_cm-1": 194, "symmetry": "Bg", "relative_intensity": null, "raman_active": true, "kinetic_energy": "O 40%, La 34%, As 26%", "motion": "stretches La–O"}, {"frequency_cm-1": 205, "symmetry": "Bg", "relative_intensity": null, "raman_active": true, "kinetic_energy": "O 61%, As 31%"}, {"frequency_cm-1": 206, "symmetry": "Au (∥ b)", "relative_intensity": 0, "raman_active": false, "kinetic_energy": "O 77%, La 16%", "motion": "turns AsO₄ groups"}, {"frequency_cm-1": 214, "symmetry": "Bu (⊥ b)", "relative_intensity": 6, "raman_active": false, "kinetic_energy": "O 81%", "motion": "turns AsO₄ groups"}, {"frequency_cm-1": 216, "symmetry": "Au (∥ b)", "relative_intensity": 0, "raman_active": false, "kinetic_energy": "O 85%", "motion": "turns AsO₄ groups"}, {"frequency_cm-1": 223, "symmetry": "Ag", "relative_intensity": null, "raman_active": true, "kinetic_energy": "O 81%", "motion": "turns AsO₄ groups"}, {"frequency_cm-1": 241, "symmetry": "Bg", "relative_intensity": null, "raman_active": true, "kinetic_energy": "O 77%", "motion": "turns AsO₄ groups"}, {"frequency_cm-1": 243, "symmetry": "Bu (⊥ b)", "relative_intensity": 2, "raman_active": false, "kinetic_energy": "O 95%", "motion": "turns AsO₄ groups"}, {"frequency_cm-1": 243, "symmetry": "Au (∥ b)", "relative_intensity": 0, "raman_active": false, "kinetic_energy": "O 81%", "motion": "turns AsO₄ groups"}, {"frequency_cm-1": 259, "symmetry": "Ag", "relative_intensity": null, "raman_active": true, "kinetic_energy": "O 98%", "motion": "turns AsO₄ groups"}, {"frequency_cm-1": 294, "symmetry": "Au (∥ b)", "relative_intensity": 0, "raman_active": false, "kinetic_energy": "O 85%", "motion": "bends AsO₄ groups"}, {"frequency_cm-1": 309, "symmetry": "Bg", "relative_intensity": null, "raman_active": true, "kinetic_energy": "O 97%", "motion": "bends AsO₄ groups"}, {"frequency_cm-1": 313, "symmetry": "Bu (⊥ b)", "relative_intensity": 5, "raman_active": false, "kinetic_energy": "O 94%", "motion": "bends AsO₄ groups"}, {"frequency_cm-1": 324, "symmetry": "Ag", "relative_intensity": null, "raman_active": true, "kinetic_energy": "O 90%", "motion": "bends AsO₄ groups"}, {"frequency_cm-1": 338, "symmetry": "Au (∥ b)", "relative_intensity": 37, "raman_active": false, "kinetic_energy": "O 76%, As 24%", "motion": "bends AsO₄ groups"}, {"frequency_cm-1": 355, "symmetry": "Ag", "relative_intensity": null, "raman_active": true, "kinetic_energy": "O 85%", "motion": "bends AsO₄ groups"}, {"frequency_cm-1": 375, "symmetry": "Bu (⊥ b)", "relative_intensity": 31, "raman_active": false, "kinetic_energy": "O 79%, As 20%", "motion": "bends AsO₄ groups"}, {"frequency_cm-1": 380, "symmetry": "Ag", "relative_intensity": null, "raman_active": true, "kinetic_energy": "O 93%", "motion": "bends AsO₄ groups"}, {"frequency_cm-1": 396, "symmetry": "Bu (⊥ b)", "relative_intensity": 26, "raman_active": false, "kinetic_energy": "O 81%, As 18%", "motion": "bends AsO₄ groups"}, {"frequency_cm-1": 399, "symmetry": "Au (∥ b)", "relative_intensity": 5, "raman_active": false, "kinetic_energy": "O 90%", "motion": "bends AsO₄ groups"}, {"frequency_cm-1": 405, "symmetry": "Ag", "relative_intensity": null, "raman_active": true, "kinetic_energy": "O 83%, As 17%", "motion": "bends AsO₄ groups"}, {"frequency_cm-1": 405, "symmetry": "Bg", "relative_intensity": null, "raman_active": true, "kinetic_energy": "O 85%", "motion": "bends AsO₄ groups"}, {"frequency_cm-1": 419, "symmetry": "Bg", "relative_intensity": null, "raman_active": true, "kinetic_energy": "O 85%", "motion": "bends AsO₄ groups"}, {"frequency_cm-1": 430, "symmetry": "Au (∥ b)", "relative_intensity": 6, "raman_active": false, "kinetic_energy": "O 93%", "motion": "bends AsO₄ groups"}, {"frequency_cm-1": 430, "symmetry": "Bu (⊥ b)", "relative_intensity": 56, "raman_active": false, "kinetic_energy": "O 73%, As 27%", "motion": "bends AsO₄ groups"}, {"frequency_cm-1": 436, "symmetry": "Bg", "relative_intensity": null, "raman_active": true, "kinetic_energy": "O 83%", "motion": "bends AsO₄ groups"}, {"frequency_cm-1": 444, "symmetry": "Bu (⊥ b)", "relative_intensity": 7, "raman_active": false, "kinetic_energy": "O 93%", "motion": "bends AsO₄ groups"}, {"frequency_cm-1": 448, "symmetry": "Ag", "relative_intensity": null, "raman_active": true, "kinetic_energy": "O 73%, As 25%", "motion": "bends AsO₄ groups"}, {"frequency_cm-1": 468, "symmetry": "Bg", "relative_intensity": null, "raman_active": true, "kinetic_energy": "O 89%", "motion": "bends AsO₄ groups"}, {"frequency_cm-1": 472, "symmetry": "Au (∥ b)", "relative_intensity": 0, "raman_active": false, "kinetic_energy": "O 80%, As 19%", "motion": "bends AsO₄ groups"}, {"frequency_cm-1": 773, "symmetry": "Au (∥ b)", "relative_intensity": 100, "raman_active": false, "kinetic_energy": "O 81%, As 19%", "motion": "stretches As–O antisymmetrically"}, {"frequency_cm-1": 785, "symmetry": "Bu (⊥ b)", "relative_intensity": 17, "raman_active": false, "kinetic_energy": "O 81%, As 19%", "motion": "stretches As–O antisymmetrically"}, {"frequency_cm-1": 793, "symmetry": "Ag", "relative_intensity": null, "raman_active": true, "kinetic_energy": "O 82%, As 18%", "motion": "stretches As–O antisymmetrically"}, {"frequency_cm-1": 802, "symmetry": "Bu (⊥ b)", "relative_intensity": 88, "raman_active": false, "kinetic_energy": "O 82%, As 18%", "motion": "stretches As–O antisymmetrically"}, {"frequency_cm-1": 806, "symmetry": "Ag", "relative_intensity": null, "raman_active": true, "kinetic_energy": "O 83%, As 17%", "motion": "stretches As–O antisymmetrically"}, {"frequency_cm-1": 806, "symmetry": "Au (∥ b)", "relative_intensity": 1, "raman_active": false, "kinetic_energy": "O 80%, As 20%", "motion": "stretches As–O antisymmetrically"}, {"frequency_cm-1": 810, "symmetry": "Bg", "relative_intensity": null, "raman_active": true, "kinetic_energy": "O 81%, As 19%", "motion": "stretches As–O antisymmetrically"}, {"frequency_cm-1": 831, "symmetry": "Ag", "relative_intensity": null, "raman_active": true, "kinetic_energy": "O 84%, As 16%", "motion": "stretches As–O antisymmetrically"}, {"frequency_cm-1": 832, "symmetry": "Bg", "relative_intensity": null, "raman_active": true, "kinetic_energy": "O 92%", "motion": "stretches As–O"}, {"frequency_cm-1": 834, "symmetry": "Au (∥ b)", "relative_intensity": 6, "raman_active": false, "kinetic_energy": "O 98%", "motion": "stretches As–O symmetrically"}, {"frequency_cm-1": 835, "symmetry": "Bg", "relative_intensity": null, "raman_active": true, "kinetic_energy": "O 82%, As 18%", "motion": "stretches As–O antisymmetrically"}, {"frequency_cm-1": 835, "symmetry": "Bu (⊥ b)", "relative_intensity": 7, "raman_active": false, "kinetic_energy": "O 97%", "motion": "stretches As–O"}, {"frequency_cm-1": 851, "symmetry": "Ag", "relative_intensity": null, "raman_active": true, "kinetic_energy": "O 96%", "motion": "stretches As–O"}, {"frequency_cm-1": 851, "symmetry": "Bu (⊥ b)", "relative_intensity": 66, "raman_active": false, "kinetic_energy": "O 83%, As 17%", "motion": "stretches As–O antisymmetrically"}, {"frequency_cm-1": 860, "symmetry": "Bg", "relative_intensity": null, "raman_active": true, "kinetic_energy": "O 86%", "motion": "stretches As–O"}, {"frequency_cm-1": 866, "symmetry": "Au (∥ b)", "relative_intensity": 2, "raman_active": false, "kinetic_energy": "O 82%, As 18%", "motion": "stretches As–O antisymmetrically"}]}, "structure": {"cell": {"a": 6.777, "b": 7.234, "c": 8.448, "beta": 126.32}, "sites": [["La", "4e", 0.1829, 0.1544, 0.2823], ["As", "4e", 0.3094, 0.6632, 0.1958], ["O", "4e", 0.1067, 0.6597, 0.6103], ["O", "4e", 0.1791, 0.0019, 0.7471], ["O", "4e", 0.3416, 0.6086, 0.0174], ["O", "4e", 0.3986, 0.2142, 0.1195]], "relaxed_in": "r²SCAN", "starting_structure": "a calculated one from the Materials Project"}, "ground_state": {"method": "r²SCAN", "program": "dft", "energy_above_hull_meV_per_atom": 0, "magnetic_order": "none"}, "notes_on_the_results": {"notes": ["The second strongest line, at 802 cm⁻¹, is 88% as strong as the strongest, so a small error could make them change places.", "The Born charges, as means over directions and each element's atoms, are 4.31 for La, 3.56 for As and −1.97 for O. A line's dipole needn't follow from the mean Born charges, since their principal values run from −2.82 to −1.07 for O."]}, "run_times": {"this_property": ["r²SCAN DFPT Γ-point phonons, permittivity and Born charges with their ground state (24 atoms, 36 k-points, further k-points of its own for the field's response): 68 s on 16 vCPUs (AMD EPYC)."]}}